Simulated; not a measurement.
{"formula": "Sr2RhAu", "space_group": "Amm2", "property": "plasma frequency and Fermi velocity", "method": {"name": "r²SCAN", "program": "The DFT code and BoltzTraP2 26.3.1", "known_error": "In our tests on 28 metals, its plasma frequencies missed the measured ones by 13% in the median and were mostly too high, most of all in the magnets Fe and FeSn, at 1.7 and 2.6 times the measured."}, "notes": ["BoltzTraP2 interpolated the bands from 5730 irreducible k-points. The sums over the Fermi surface are at 300 K, without spin–orbit coupling. The plasma frequency is Drude's, unscreened. All electrons are taken to have one mean free path λ, which isn't calculated. Correlations that make electrons heavier are left out."], "structure": {"cell": {"a": 4.499, "b": 4.349, "c": 11.25}, "sites": [["Sr", "2a", 0, 0, 0], ["Sr", "2b", 0.5, 0, 0.2822], ["Rh", "2a", 0, 0, 0.708], ["Au", "2b", 0.5, 0, 0.5741]], "relaxed_in": "r²SCAN", "starting_structure": "a calculated one from the Alexandria database"}, "values": {"plasma_frequency_eV": 1.57, "rms_fermi_velocity_1e5_m_per_s": 3.24, "resistivity_times_mean_free_path_1e-16_ohm_m2": 72.8, "lowest_plasma_frequency_eV": 1.31, "highest_plasma_frequency_eV": 1.84, "resistivity_times_mean_free_path_along_best_axis_1e-16_ohm_m2": 49.5, "resistivity_times_mean_free_path_along_worst_axis_1e-16_ohm_m2": 112}, "ground_state": {"method": "r²SCAN", "program": "dft", "energy_above_hull_meV_per_atom": 45, "magnetic_order": "none"}, "notes_on_the_results": {"notes": ["The plasma frequency is 1.84 eV along a, 1.52 along c and 1.31 along b, with a root mean square of 1.57. On their own k-mesh, these sums have 0.25 states per eV and atom at the Fermi level.", "The resistivity times λ is 49.5 × 10⁻¹⁶ Ω m² along a, 83.0 along c and 112 along b, with a harmonic mean of 72.8."]}, "run_times": {"this_property": ["r²SCAN single point with band energies, 6 runs (4 atoms, 420 k-points): from 24 s (bands at 132 k-points) to 45 s (bands at 320 k-points) on 4 vCPUs (Intel Xeon), summing to 3.5 min.", "r²SCAN single point with band energies, 5 runs (4 atoms, 420 k-points): from 9 s (bands at 763 k-points) to 23 s (bands at 2,121 k-points) on 16 vCPUs, summing to 94 s.", "BoltzTraP2, band interpolation and Boltzmann transport, 4 runs (4 atoms, 3 bands): from 3 s (132 irreducible k-points) to 21 s (2,121 irreducible k-points) on 4 vCPUs (Intel Xeon), summing to 33 s.", "BoltzTraP2, band interpolation and Boltzmann transport (4 atoms, 3 bands, 5,730 irreducible k-points): 91 s on 32 vCPUs (Intel Xeon).", "Together these used 90 vCPU-minutes."]}}